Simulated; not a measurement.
{"formula": "BaPd4Ge", "space_group": "C2/m", "property": "optical response and colour of a metal", "method": {"name": "r²SCAN", "program": "dft", "known_error": "In our tests on 21 metals, its reflectance near 633 nm missed the measured one by 4 percentage points in the median, but by 19 to 28 in copper, TiN and AuAl₂, and in an earlier test by 38 in VN."}, "notes": ["The spectrum is that of independent particles, without local fields or spin–orbit coupling. The free electrons' damping isn't calculated, but taken as 0.1 eV. The transitions between bands are smeared by 0.1 eV, and their lifetimes, which would smooth peaks and dips, are left out.", "A reflectance is a flat surface's at normal incidence, and the colour is that of its mirror reflection in daylight. They and ε are means over polarisations. The film is free-standing and has that mean ε, and the sunlight is AM1.5G. The sphere is far smaller than the wavelength, and a value for a range is a mean over photon energy.", "The lowest plasmon is taken as the first energy at which ε₁ rises through zero with an ε₂ under 2, or under 5 if that zero is sharp."], "values": {"unscreened_plasma_energy_of_free_electrons_eV": 2.99, "least_unscreened_plasma_energy_over_polarisations_eV": 2.49, "polarisation_of_plasmon_and_onset": "in the direction in which the crystal conducts best", "lowest_plasmon_eV": null, "interband_onset_eV": null, "reflectance_percent": {"450 nm": 48, "550 nm": 48, "633 nm": 51, "650 nm": 52}, "permittivity_at_633_nm": {"ε1": -1.4, "ε2": 15}, "interband_ε2": {"0.5 eV": 58, "0.75 eV": 36, "1 eV": 32, "1.25 eV": 26, "1.5 eV": 19, "2 eV": 15, "3 eV": 11, "5 eV": 4.8}, "plasmonic_quality_−ε1/ε2_at_633_nm": 0.09, "colour_CIELAB": {"L*": 75, "a*": 2, "b*": 1, "C*": 2}, "sunlight_absorbed_by_an_opaque_piece_percent": 44, "daylight_through_a_10_nm_film_percent": 31, "width_of_hyperbolic_range_eV": 0.0, "absorption_of_a_small_sphere_in_water_um2_per_um3": {"400 to 700 nm": 19, "700 to 1350 nm": 6.4}, "mean_interband_ε2_from_800_to_2500_nm": 32}, "structure": {"cell": {"a": 10.405, "b": 7.148, "c": 6.785, "beta": 108.78}, "sites": [["Ba", "4i", 0.1682, 0, 0.7833], ["Pd", "4g", 0, 0.2953, 0], ["Pd", "4i", 0.1818, 0, 0.2439], ["Pd", "8j", 0.1182, 0.3052, 0.4359], ["Ge", "4i", 0.4196, 0, 0.249]], "relaxed_in": "r²SCAN", "starting_structure": "a calculated one from the Alexandria database"}, "ground_state": {"method": "r²SCAN", "program": "dft", "energy_above_hull_meV_per_atom": 78, "magnetic_order": "none"}, "notes_on_the_results": {"notes": ["The free electrons' plasma energy is 2.99 eV (3.6 at 6° from a, 2.7 along b and 2.5 nearly perpendicular to the ab plane). The plasmon is given for light polarised in the direction in which the crystal conducts best. That polarisation's ε₁ first rises through zero at 2.24 eV, but with an ε₂ of 11 that is too damped to count as a plasmon. That polarisation has no plasmon up to 24 eV.", "For light polarised in the direction in which the crystal conducts best, the ε₂ of the transitions between bands is already over 1 at 0.3 eV, the lowest energy that is looked at, so no onset is given.", "At 633 nm, by axis, ε is −3.2 + 17i along b, −3.1 + 14i nearly perpendicular to the bc plane and 2.1 + 16i at 5° from c. Depending on the polarisation, the reflectance runs from 50 to 55%, a contrast of 5 points.", "The absorption of a small sphere of it in water has no strong, clear peak between 0.5 and 5 eV, but rises to 84 μm² per μm³ by 5 eV. The sphere's plasmon needs ε₁ near −3.5 and a small ε₂.", "From 5.53 eV to 7.58 eV, ε₁ is negative for one polarisation and positive for another, and that is the widest of several such stretches. But to count as hyperbolic it has to be larger in size than ε₂ in both, and no such range is 0.05 eV wide. Within that stretch it comes nearest at 6.16 eV, where ε is −0.95 + 3.7i at 27° from c and 0.73 + 3.5i at 45° from a."]}, "run_times": {"this_property": ["r²SCAN single point with independent-particle optics (12 atoms, 297 k-points, 217 bands, k·p interpolation between the k-points): 1.9 min on 16 vCPUs (Intel Xeon)."]}}